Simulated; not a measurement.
{"formula": "EuGdMg2", "space_group": "P4/mmm", "property": "Mössbauer parameters", "of": {"nucleus": "151Eu"}, "method": {"name": "r²SCAN", "program": "dft", "known_error": "In our tests its isomer shifts missed 26 measured ones by 1.3 mm/s on average, of a range of 14."}, "notes": ["The parameters are for atoms at rest. Velocities are for the γ ray of 21.54 keV. The coupling is eQVzz, for the ground level's tabulated quadrupole moment Q of +903 mb (Stone, IAEA, INDC(NDS)-0833, 2021).", "The isomer shift is against EuF₃, from the density at the nucleus by a straight line that is fitted to the measured shifts of 26 sites. It spreads the shifts of Eu(II) about half as widely again as they are measured. For Eu(III) it has held only in oxides and a fluoride. Beside Cl and Br, r²SCAN left that ion partly divalent, and its shift 4 mm/s too low. We haven't compared this nucleus's calculated couplings with measured ones.", "Spin–orbit coupling is left out, which can move the gradients at and beside Eu and Gd. In our tests it moved some heavy elements' by next to nothing, and Bi's in Bi₂Se₃ by over half.", "The gradients are those of the magnetic state, whose order, uneven filling of the orbitals or slight distortion can give a site a gradient or an asymmetry that the structure's symmetry forbids.", "In a metal, Eu that is really trivalent or of intermediate valence can come out too nearly divalent, with a shift that is several mm/s too low.", "The remaining notes are on the crystal's structure and ground state.", "r²SCAN puts Eu's filled 4f levels too high, which narrows the gap of a compound of divalent Eu or closes it, and its volume can be 5% too small.", "r²SCAN can choose the wrong magnetic order in a metal."], "caution": "The crystal's structure or ground state is in some doubt; see the notes after the results.", "structure": {"cell": {"a": 3.897, "c": 7.972}, "sites": [["Eu", "1a", 0, 0, 0], ["Gd", "1b", 0, 0, 0.5], ["Mg", "2h", 0.5, 0.5, 0.2666]], "relaxed_in": "r²SCAN", "starting_structure": "a calculated one from the Alexandria database"}, "values": {"sites": {"Eu": {"isomer_shift_mm_per_s": -7.1, "quadrupole_coupling_mm_per_s": -6.85, "Vzz_1e21_V_per_m2": -5.45, "asymmetry": 0.07, "Vzz_axis": "along c"}}}, "ground_state": {"method": "r²SCAN", "program": "dft", "energy_above_hull_meV_per_atom": 8, "magnetic_order": "antiferromagnetic"}, "notes_on_the_results": {"notes": ["No hyperfine field is given, since in our tests at Eu and Gd its contact part was 3 to 8 times the whole measured field.", "The remaining notes are on the crystal's structure and ground state.", "Learned potentials relaxed some other structures of this formula and put them higher, and DFT didn't calculate them, so one may still be lower.", "In its magnetic order, a distortion strains the crystal by up to 2.2%, which is averaged out in the structure that is given."]}, "run_times": {"this_property": ["r²SCAN single point with electric field gradients, 2 runs (8 atoms, spin-polarised): 43 s (780 k-points) and 81 s (1,664 k-points) on 16 vCPUs (Intel Xeon)."]}}